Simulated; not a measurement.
{"formula": "Ba6Ca2Ru3TaO18", "space_group": "P3m1", "property": "altermagnetism and spin splitting", "method": {"name": "r²SCAN", "program": "dft", "known_error": "Its classing of a given order agreed with a second analysis for all 137 antiferromagnets in our tests, so it is as sure as the calculated order and structure."}, "notes": ["These values belong to the calculated collinear order, which may well not be the real one, and another order would have others.", "The values leave out spin–orbit coupling.", "The remaining notes are on the crystal's structure and ground state.", "The magnetic orders were compared without spin–orbit coupling, which is strong on Ru, and can change which is lowest.", "r²SCAN can choose the wrong magnetic order, or give one to a crystal that really has none."], "caution": "The crystal's structure or ground state is in some doubt; see the notes after the results.", "structure": {"cell": {"a": 5.929, "c": 14.713}, "sites": [["Ba", "1a", 0, 0, 0], ["Ba", "1a", 0, 0, 0.4952], ["Ba", "1b", "1/3", "2/3", 0.1462], ["Ba", "1b", "1/3", "2/3", 0.8367], ["Ba", "1c", "2/3", "1/3", 0.3378], ["Ba", "1c", "2/3", "1/3", 0.64], ["Ca", "1a", 0, 0, 0.2488], ["Ca", "1a", 0, 0, 0.7458], ["Ru", "1b", "1/3", "2/3", 0.4065], ["Ru", "1b", "1/3", "2/3", 0.5884], ["Ru", "1c", "2/3", "1/3", 0.0931], ["Ta", "1c", "2/3", "1/3", 0.903], ["O", "3d", 0.1775, 0.8225, 0.3398], ["O", "3d", 0.1787, 0.8213, 0.6575], ["O", "3d", 0.4843, 0.5157, 0.4982], ["O", "3d", 0.517, 0.483, 1.0018], ["O", "3d", 0.8218, 0.1782, 0.1614], ["O", "3d", 0.8272, 0.1728, 0.8403]], "relaxed_in": "r²SCAN", "starting_structure": "a calculated one from the Materials Project"}, "values": {"is_altermagnet": false, "largest_spin_moment_within_a_sphere_μB": 1.45}, "ground_state": {"method": "r²SCAN", "program": "dft", "energy_above_hull_meV_per_atom": 10, "magnetic_order": "antiferromagnetic"}, "notes_on_the_results": {"notes": ["In the calculated order, spins are opposed in all of the Ru1–Ru2 pairs at 2.68 Å. An element's sites are numbered as they come in the structure. The real crystal's pattern can be another.", "It isn't an altermagnet, since a translation takes one spin's atoms to the other's, which makes the two spins' bands the same at every k-point. None of the orders that were searched is one.", "The remaining notes are on the crystal's structure and ground state.", "Without a U, the gap in r²SCAN of a compound with moments on an open d shell can be several times too narrow."]}}